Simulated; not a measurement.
{"formula": "Ba2GaSb2", "space_group": "Ibam", "property": "orbital make-up of the electronic states", "method": {"name": "r²SCAN+rVV10, with Löwdin's projections of the states", "program": "our DFT code", "known_error": "In our tests on 61 crystals, our DFT code and VASP agreed within 0.05 eV on a centre and 1 point on a share nine times in ten, but another choice of orbitals often changes a share by 10 to 60% of itself, and typically moves a centre by 0.1 eV, or by 0.3 for an early metal's d and 0.7 for a metal's p."}, "notes": ["Our DFT code projects the states on free atoms' orbitals, made orthogonal by Löwdin's method, and our own script averages over energy, so counts and shares are approximate.", "A shell's centre is the mean energy of the middle 80% of its filled states, over all its element's atoms, and its marks are the means around their 10% and 90% points. Its count includes its share of the bonds, so a formally empty shell has one too.", "Energies are from the Fermi level, and states are counted down to −17 eV. A shell may have gaps between its marks, so its centre is a mean and needn't be a level. Weight in a distant band can pull a mark far out, and the centre too.", "Densities of states are of both spins, and are converged to about 5%, except beside narrow peaks and in dips. Those at the Fermi level are averaged over about 0.1 eV, so beside a steep edge they take in its tail.", "The rest of the states lies in shells that aren't named, such as most elements' outer s, or in no orbital, as between the atoms. Most metals' empty p shells aren't projected on, so their neighbours' counts and shares take in part of that weight.", "The empty d shell of Ba is projected on for the shares, and not for the counts.", "The d shell of Ba is wide enough to take in part of the neighbours' states, so its weight at the Fermi level can be too high.", "These states are calculated without spin–orbit coupling, which would split Ba 5p and Sb 5p."], "values": {"filled_shells": {"Ba 5p": {"electrons_per_atom": 6.0, "centre_eV": -14.28, "lower_mark_eV": -14.5, "upper_mark_eV": -13.9}, "Ga 4s": {"electrons_per_atom": 1.5, "centre_eV": -6.2, "lower_mark_eV": -10.3, "upper_mark_eV": -0.6}, "Ga 4p": {"electrons_per_atom": 2.0, "centre_eV": null, "lower_mark_eV": null, "upper_mark_eV": -2.2}, "Sb 5s": {"electrons_per_atom": 1.7, "centre_eV": -9.22, "lower_mark_eV": -10.4, "upper_mark_eV": -6.3}, "Sb 5p": {"electrons_per_atom": 4.3, "centre_eV": -2.32, "lower_mark_eV": -4.8, "upper_mark_eV": -1.1}}, "states_at_the_fermi_level_per_eV_per_atom": 0.38, "mean_states_per_eV_per_atom_in_ranges_from_the_fermi_level": {"−1.5 to 0 eV": 0.3, "−0.3 to 0 eV": 0.39, "0 to 0.3 eV": 0.29, "0 to 1.5 eV": 0.54}, "shares_at_the_fermi_level_percent": {"Ba 5d": 43, "Sb 5p": 30, "Ga 4s": 15, "Ga 4p": 4, "Sb 5s": 1, "the rest": 7}, "states_at_the_fermi_level_per_eV_per_atom_of_its_element": {"Ba 5d": 0.41, "Ga 4s": 0.28, "Ga 4p": 0.075, "Sb 5s": 0.009, "Sb 5p": 0.29}}, "structure": {"cell": {"a": 7.193, "b": 14.219, "c": 7.082}, "sites": [["Ba", "8j", 0.2029, 0.3628, 0], ["Ga", "4a", 0, 0, 0.25], ["Sb", "8j", 0.2104, 0.1146, 0]], "relaxed_in": "r²SCAN+rVV10", "starting_structure": "a calculated one from the Alexandria database"}, "ground_state": {"method": "r²SCAN+rVV10", "program": "our DFT code", "energy_above_hull_meV_per_atom": 63, "magnetic_order": "none"}, "notes_on_the_results": {"notes": ["Part of Ga 4p lies far down, among the s bands, which pull its lower mark down to −10.8 eV, and can pull its centre too, which comes out at −4.53 eV, so neither is given as a value.", "Within 1.5 eV of the Fermi level the density of states, per eV and atom and averaged over about 0.1 eV, is highest (0.79) at the upper end of that range. Unaveraged, it is under 0.002, as in a gap or a very light band, from about −0.93 to −0.68 eV."]}, "run_times": {"this_property": ["Our DFT code, r²SCAN+rVV10 single point with density of states, 2 runs (10 atoms, 6×6×6 k-mesh, 11×11×11 k-mesh for the density of states): 50 to 63 s each on 16 vCPUs (AMD EPYC).", "Of these, the runs added for the analysis of the shells (methods run: r²SCAN+rVV10) used 17 vCPU-minutes.", "Of these, the runs added for the analysis of the Fermi level (methods run: r²SCAN+rVV10) used 13 vCPU-minutes.", "A calculation may also rest on runs that weren't added for it."]}}